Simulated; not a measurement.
{"formula": "Bi2Te2S", "space_group": "R3m", "property": "band gap under pressure", "method": {"name": "r²SCAN+rVV10, from cells of slightly less and more volume with the shape and atoms relaxed, at 0 K", "program": "dft", "known_error": "In our tests of r²SCAN on nine mostly stiff crystals without moments, the gap's dE/d ln V was on average 1.0 eV from the measured one and its dE/dP 7 meV per GPa, though a soft crystal's error per GPa can be many times that."}, "notes": ["Its molecules, chains or layers are only weakly bound to one another, so the modulus, and any slope per GPa, is rough.", "The remaining notes are on the crystal's structure and ground state.", "Without spin–orbit coupling, the gap in r²SCAN+rVV10 of a compound of Pb, Bi or Po can be far wider than the real one, as it is in PbTe and Bi₂Te₃.", "With spin–orbit coupling a gap in r²SCAN+rVV10 is usually too narrow, so it needn't be nearer the real one than the gap without."], "caution": "Some of these results are doubtful; see the notes after them.", "values": {"gap_slope_with_pressure_meV_per_GPa": -76.8, "gap_slope_with_log_volume_eV": 2.35, "least_direct_gap_slope_with_log_volume_eV": 4.11, "hydrostatic_bulk_modulus_GPa": 30.6}, "structure": {"cell": {"a": 4.272, "c": 30.088}, "sites": [["Bi", "3a", 0, 0, 0], ["Bi", "3a", 0, 0, 0.1934], ["Te", "3a", 0, 0, 0.3917], ["Te", "3a", 0, 0, 0.5951], ["S", "3a", 0, 0, 0.8171]], "relaxed_in": "r²SCAN+rVV10", "starting_structure": "a calculated one from the Alexandria database"}, "ground_state": {"method": "r²SCAN+rVV10", "program": "dft", "energy_above_hull_meV_per_atom": 51, "band_gap_eV": 1.03, "band_gap_with_spin_orbit_eV": 0.0, "magnetic_order": "none"}, "notes_on_the_results": {"notes": ["With 2% less and more volume (steps of 0.02 in ln V), and the shape and atoms relaxed, the pressure changes by +0.68 and −0.54 GPa, which is a bulk modulus of 30.6 GPa. Each 1% of volume changes a by 0.16% and c by 0.68%.", "The r²SCAN+rVV10 gap changes by −47 meV when squeezed and by +47 meV when stretched, so dE/d ln V is 2.35 eV and dE/dP is −76.8 meV per GPa.", "The least direct gap changes by −92 meV when squeezed and by +73 meV when stretched, so its dE/d ln V is 4.11 eV and its dE/dP is −134.5 meV per GPa.", "Spin–orbit coupling closes the gap in r²SCAN+rVV10, so these values, which leave it out, may be far off.", "The remaining notes are on the crystal's structure and ground state.", "The crystal lies 51 meV per atom above another structure of this formula, a measured one (COD 9012420) in space group R-3m."]}, "run_times": {"this_property": ["r²SCAN+rVV10 relaxation in a fixed cell, 5 runs (5 atoms, 338 k-points): from 7 s (1 step) to 16 s (5 steps) on 16 vCPUs (AMD EPYC), summing to 50 s.", "r²SCAN+rVV10 single point with band energies, 3 runs (5 atoms, 64 k-points, bands at 35 k-points): 8 to 9 s each on 4 vCPUs (AMD EPYC), summing to 26 s.", "Together these used 15 vCPU-minutes."]}}